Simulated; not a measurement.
{"formula": "Ca3Pd4Al7", "space_group": "C2/m", "property": "Bader charges", "method": {"name": "r²SCAN, with Bader's analysis of the density", "program": "our DFT code", "known_error": "In our tests on over 100 crystals, our DFT code's and VASP's mean charges of an element differed by 0.01 e in the median, and by about 0.3 e at most, in perchlorates, where our DFT code's match a calculation with all the electrons."}, "notes": ["Sites are numbered by element in the order of the structure's list, and are given only where an element's atoms differ by 0.05 e or more.", "A Bader charge is not an oxidation state: in a salt it's usually smaller, and in an alloy it also counts how the atoms share the space.", "Our own script averages the atoms' charges, and gives any maximum of the density on a bond between two like atoms of a non-metal or metalloid to those atoms.", "Electrons between the atoms, as in an electride, count as an atom's unless the density has a maximum there."], "structure": {"cell": {"a": 15.502, "b": 4.301, "c": 9.442, "beta": 123.96}, "sites": [["Ca", "2a", 0, 0, 0], ["Ca", "4i", 0.3047, 0, 0.3028], ["Pd", "4i", 0.1139, 0, 0.8328], ["Pd", "4i", 0.3357, 0, 0.7087], ["Al", "2c", 0, 0, 0.5], ["Al", "4i", 0.1474, 0, 0.4182], ["Al", "4i", 0.3169, 0, 0.9783], ["Al", "4i", 0.4966, 0, 0.7038]], "relaxed_in": "r²SCAN", "starting_structure": "a calculated one from the Alexandria database"}, "values": {"mean_charges_e": {"Ca": 1.36, "Pd": -2.57, "Al": 0.88}, "charges_of_unlike_sites_e": {"Ca1": 1.42, "Ca2": 1.33, "Al1": 0.26, "Al2": 0.92, "Al3": 1.1, "Al4": 0.93}, "mean_basin_volumes_Å3": {"Ca": 13.3, "Pd": 31.4, "Al": 13.6}}, "ground_state": {"method": "r²SCAN", "program": "our DFT code", "energy_above_hull_meV_per_atom": 52, "magnetic_order": "none"}, "run_times": {"this_property": ["Our DFT code, r²SCAN single point with Bader charges (14 atoms, 400 k-points): 18 s on 16 vCPUs (AMD EPYC)."]}}